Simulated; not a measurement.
{"formula": "NiSe2", "space_group": "Pa-3", "property": "refractive index and optical absorption", "method": {"name": "r²SCAN by independent particles, moved to HSE06's gap, without excitons, local fields, phonons or spin–orbit coupling", "program": "dft", "known_error": "We have no test on magnets, and in our tests on 54 other crystals with direct gaps over 1.2 eV, it missed the refractive index measured below the gap by 3% on average."}, "notes": ["HSE06 can open a false gap in a magnetic chalcogenide, pnictide or intermetallic compound of V, Cr, Fe, Co or Ni that is really a metal, or make a real gap far too wide: in one of our tests three times the measured one.", "The onsets share the error of HSE06's gap. In our tests on 44 magnetic insulators of 3d metals, HSE06 missed the measured gap, mostly an edge of absorption, by 0.7 eV on average, and was usually too wide.", "The remaining notes are on the crystal's structure and ground state.", "r²SCAN's large moments can open a gap in a chalcogenide or pnictide of Fe, Co or Ni that is really a metal, as FeSe is, though a real gap may also be over twice as wide.", "r²SCAN can choose the wrong magnetic order, or give one to a crystal that really has none."], "caution": "Some of these results are doubtful; see the notes after them.", "values": {"refractive_index_at_long_wavelengths": 3.67, "electronic_permittivity": 13.5, "refractive_index_at_589_nm": 4.52, "abbe_number": null, "onset_of_direct_absorption_at_1_per_μm_eV": 1.62, "onset_above_band_gap_eV": 0.01, "onset_of_direct_absorption_at_10_per_μm_eV": 1.71, "direct_absorption_at_589_nm_per_μm": 25, "efficiency_of_an_ideal_solar_cell_0.5_μm_thick_by_direct_absorption_percent": 30.0}, "structure": {"cell": {"a": 6.034}, "sites": [["Ni", "4a", 0, 0, 0], ["Se", "8c", 0.3861, 0.3861, 0.3861]], "relaxed_in": "r²SCAN", "starting_structure": "a measured one from the Crystallography Open Database"}, "ground_state": {"method": "r²SCAN", "program": "dft", "energy_above_hull_meV_per_atom": 0, "magnetic_order": "antiferromagnetic"}, "notes_on_the_results": {"notes": ["Every transition is moved up by 0.92 eV, which makes the least direct gap 1.60 eV, as in HSE06. That is also its band gap.", "The transition across r²SCAN's least direct gap is weak: its Kane energy 2|p|²/m is 0.02 eV, as a mean over polarisations. No transition at that point up to 3.0 eV higher has a mean Kane energy of 1 eV.", "The polarisations' onsets lie close together: their spread, from where one reaches 1 per μm to where all do, is 0.03 eV.", "Up to 9 eV, the mean ε₂, smoothed, has peaks of 16 at 2.5 eV and 13 at 3.6 eV.", "Light of 589 nm lies above the direct gap, so the index there is the real part of a complex one, which we haven't tested and which can change fast with the wavelength. The mean index doesn't rise from 656 nm to 486, where it is 4.53 and 3.93, so it has no Abbe number.", "Sunlight (AM1.5G) offers 25.4 mA/cm² above the band gap of 1.60 eV, of which a film 500 nm thick on a mirror, with no reflection at its front, absorbs 25.0. With only the radiative loss of a perfect absorber with that gap, a film's efficiency would be 30.0%. That is as uncertain as the absorption near the edge.", "The shift exceeds the gap that it corrects, so the strength of the absorption near the edge is uncertain. Where that absorption is strong, the index is uncertain too, even at long wavelengths. In a magnet one shift for all transitions is crude, and those within an ion's own shell, which colour many such crystals, are missing. Its magnetic order, with its orbitals, has less symmetry than the given structure, and so adds to any difference between polarisations. Domains, or warmth, would average that part out.", "The order of its spins splits polarisations that the given structure makes alike, so the spread of the onsets is unsure, and the birefringence may owe something to that order.", "The remaining notes are on the crystal's structure and ground state.", "In its magnetic order, a distortion strains the crystal by up to 0.2% and shifts atoms by up to 0.02 Å, which is averaged out in the structure that is given."]}, "run_times": {"this_property": ["HSE06 single point with band energies (24 atoms, 18 k-points, bands at 10 k-points, spin-polarised): 2.8 min on 32 vCPUs (AMD EPYC).", "r²SCAN single point with independent-particle optics, 2 runs (24 atoms, 216 k-points, spin-polarised): 3.0 min (1 k-point for the optics, 73 empty bands) and 74 min (127 empty bands) on 16 vCPUs (AMD EPYC).", "Together these used 22 vCPU-hours."]}}